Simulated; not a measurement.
{"formula": "C7H8BrNO2S", "space_group": "P2_1/c", "property": "relaxed structure and formation energy", "method": {"name": "r²SCAN+rVV10", "program": "dft", "known_error": "On molecular and organic crystals with hydrogen in our tests, none with a Hubbard U, it put 14 formation energies 0.1 eV per atom below their measured enthalpies, and made volumes 5% too small, on average. Its competing phases and elements may have used any of our builds. Put on one zero, their energies agreed within 0.13 meV per atom in nine of ten, but about one magnetic run in fifty ended in another state."}, "notes": ["The hull is built from a list of measured and predicted phases of these elements, in the same method. Most of those were relaxed by a learned potential and then loosely by DFT, which in a few left the potential's cell as it was.", "The formation energy leaves out zero-point energy, which matters with so much hydrogen, and in our tests those of compounds rich in N–H bonds lay 0.06 to 0.19 eV per atom below their measured enthalpies.", "The cohesive energy is relative to free atoms, and not to free molecules.", "An organic compound can lie far above the hull and still keep, since its bonds change only over high barriers.", "The groups are judged by their atoms' distances, and leave out bonds to metals.", "A label such as C1 counts that element's sites, in the structure's order.", "The formation energy is relative to graphite, H₂ molecules, O₂ molecules, N₂ molecules, orthorhombic S₈ and solid Br₂.", "Our list of phases has no other structure of this formula, so none was compared.", "In a crystal of molecules, the gap in r²SCAN+rVV10 was typically 35 to 45% narrower than by G₀W₀ in our tests."], "values": {"formation_energy_eV_per_atom": -0.221, "energy_above_hull_meV_per_atom": 279, "cohesive_energy_eV_per_atom": 4.61, "band_gap_eV": 3.99, "gap_is_direct": false, "least_direct_gap_eV": 4.02, "density_g_per_cm3": 1.93, "volume_Å3_per_atom": 10.74, "magnetic_order": "none", "covalent_groups_of_non_metals_per_formula_unit": {"C7H8BrNO2S": 1}, "dimensions_of_bonding": 0, "is_polar": false, "nearest_neighbours_Å": {"H–N": 1.02, "C–H": 1.08, "C–C": 1.39, "O–S": 1.44, "C–Br": 1.9}, "neighbours": {"C1": "3 H at 1.09 Å and 1 S at 1.77 Å", "C2": "2 C at 1.39 Å and 1 N at 1.42 Å", "C3, C4, C6 and C7": "1 H at 1.08 Å and 2 C at 1.39 Å (C–C–C 119 to 120°)", "C5": "2 C at 1.39 Å (122° apart) and 1 Br at 1.90 Å", "H1, H2, H3, H5, H6, H7 and H8": "1 C at 1.08 to 1.09 Å", "H4": "1 N at 1.02 Å, facing 1 O at 1.98 Å (N–H···O 153°)", "O1 and O2": "1 S at 1.44 Å", "N": "1 H at 1.02 Å, 1 C at 1.42 Å and 1 S at 1.65 Å (C–N–S 122°)", "S": "2 O at 1.44 Å (119° apart), 1 N at 1.65 Å and 1 C at 1.77 Å", "Br": "1 C at 1.90 Å"}, "lowest_mixture_of_other_formulas": [{"formula": "C", "share_of_atoms": 0.35}, {"formula": "H2O", "space_group": "R-3", "share_of_atoms": 0.3, "formation_energy_eV_per_atom": -1.067, "structure_is_from": "the Materials Project"}, {"formula": "NH4Br", "space_group": "P-43m", "share_of_atoms": 0.3, "formation_energy_eV_per_atom": -0.6, "structure_is_from": "the Materials Project"}, {"formula": "S", "share_of_atoms": 0.05}], "energy_above_that_mixture_meV_per_atom": 279}, "structure": {"cell": {"a": 9.626, "b": 5.623, "c": 15.992, "beta": 96.8}, "sites": [["C", "4e", 0.0077, 0.2436, 0.3976], ["C", "4e", 0.3228, 0.2468, 0.8341], ["C", "4e", 0.3336, 0.0289, 0.2983], ["C", "4e", 0.4281, 0.1642, 0.8945], ["C", "4e", 0.4437, 0.0227, 0.6206], ["C", "4e", 0.4519, 0.6092, 0.8199], ["C", "4e", 0.4548, 0.6964, 0.0821], ["H", "4e", 0.049, 0.6638, 0.1584], ["H", "4e", 0.0634, 0.6995, 0.558], ["H", "4e", 0.0856, 0.12, 0.4277], ["H", "4e", 0.1536, 0.1646, 0.7496], ["H", "4e", 0.2504, 0.536, 0.7523], ["H", "4e", 0.3718, 0.7402, 0.5358], ["H", "4e", 0.4192, -0.0099, 0.922], ["H", "4e", 0.4618, 0.7809, 0.7906], ["O", "4e", 0.0032, 0.1394, 0.1884], ["O", "4e", 0.1713, 0.6074, 0.4383], ["N", "4e", 0.208, 0.0989, 0.8033], ["S", "4e", 0.0952, 0.0023, 0.8656], ["Br", "4e", 0.2805, 0.208, 0.5901]], "relaxed_in": "r²SCAN+rVV10", "before_relaxation": {"source": "a measured one from the Crystallography Open Database", "space_group": "P2_1/c", "cell": {"a": 9.747, "b": 5.766, "c": 16.378, "beta": 97.27}, "sites": [["C", "4e", 0.0106, 0.2395, 0.3994], ["C", "4e", 0.3183, 0.2435, 0.8349], ["C", "4e", 0.3306, 0.0407, 0.2996], ["C", "4e", 0.4227, 0.1603, 0.8928], ["C", "4e", 0.4487, 0.0057, 0.6221], ["C", "4e", 0.4486, 0.5904, 0.8202], ["C", "4e", 0.4604, 0.706, 0.0852], ["H", "4e", 0.0415, 0.6665, 0.1473], ["H", "4e", 0.0507, 0.7175, 0.5616], ["H", "4e", 0.0789, 0.1333, 0.4248], ["H", "4e", 0.158, 0.153, 0.761], ["H", "4e", 0.2593, 0.5162, 0.7618], ["H", "4e", 0.3905, 0.7408, 0.5457], ["H", "4e", 0.4144, 0.0156, 0.9167], ["H", "4e", 0.4585, 0.7337, 0.7955], ["O", "4e", 0.0074, 0.1222, 0.1836], ["O", "4e", 0.1677, 0.593, 0.4376], ["N", "4e", 0.2012, 0.1016, 0.806], ["S", "4e", 0.0923, 0.0128, 0.8674], ["Br", "4e", 0.2867, 0.1849, 0.5932]]}}, "measured": ["Measured at 299 K: a = 9.747 Å, b = 5.766 Å, c = 16.378 Å and β = 97.27° (Acta Crystallographica E, 2007; COD 2213179). The relaxed volume is 5.9% smaller. In the measured cell, the relaxed fractional coordinates put every atom but H within 0.16 Å of its measured place, and every H within 0.29 Å. A measured place of H is often rough, above all where it was found with X-rays, which hardly see H and put it too near the atom that it is bonded to."], "notes_on_the_results": {"notes": ["DFT reaches this structure both by itself and after a learned potential has taken the relaxation's first steps. No distortion of lower symmetry was looked for, except any that an order of spins or orbitals brings, so the crystal may be unstable against one.", "Its volume ends 6% smaller than in the measured structure from which it began. The calculation leaves out thermal and zero-point expansion.", "The strongest bonds, judged by their lengths, form separate C₇H₈O₂NSBr groups, and the shortest contact between those is H–O at 1.98 Å. Between atoms other than H it is O–N at 2.93 Å.", "No moments survive from a start with parallel spins.", "The band gap is indirect, from the zone-boundary point k = (0.5, 0, 0) to the zone-boundary point k = (0, 0.5, 0.5). The least direct gap lies at a point near k = (0.44, 0.47, 0.08). Here k is in the reciprocal axes of the conventional cell."]}, "run_times": {"relaxation_and_ground_state": ["The learned potential PET-MAD, first guess at the structure, which DFT may not use (80 atoms): 43 s on 4 vCPUs (AMD EPYC).", "r²SCAN+rVV10 single point, 2 runs (80 atoms, 12 k-points, spin-polarised): 11 to 16 s each on 16 vCPUs (AMD EPYC).", "r²SCAN+rVV10 relaxation, 3 runs (80 atoms): from 15 s (48 k-points, 2 steps) to 2.4 min (12 k-points, 14 steps) on 16 vCPUs, summing to 3.1 min.", "r²SCAN+rVV10 single point with band energies, 3 runs (80 atoms, 12 k-points): from 22 s (bands at 24 k-points) to 51 s (bands at 46 k-points) on 16 vCPUs (Intel Xeon), summing to 1.8 min.", "Together these used 88 vCPU-minutes."]}}